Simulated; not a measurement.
{"formula": "Ni(BrO4)2·6H2O", "space_group": "P-3", "property": "band gap", "method": {"name": "HSE06, without phonons or spin–orbit coupling", "program": "dft", "known_error": "In our tests on 44 magnetic insulators of 3d metals, HSE06 missed the measured gap, mostly an edge of absorption, by 0.7 eV on average, and was usually too wide."}, "notes": ["Excitations within a partly filled d shell can absorb light far below this gap.", "The remaining notes are on the crystal's structure and ground state.", "r²SCAN+rVV10 can choose the wrong magnetic order, or give one to a crystal that really has none."], "caution": "The crystal's structure or ground state is in some doubt; see the notes after the results.", "values": {"band_gap_eV": 5.15, "gap_type": "direct", "valence_top_at": "Γ", "conduction_bottom_at": "Γ", "least_direct_gap_eV": 5.15}, "structure": {"cell": {"a": 7.84, "c": 4.879}, "sites": [["Ni", "1a", 0, 0, 0], ["H", "6g", 0.1074, 0.359, 0.1515], ["H", "6g", 0.0662, 0.7934, 0.3377], ["Br", "2d", "1/3", "2/3", 0.677], ["O", "2d", "1/3", "2/3", 0.345], ["O", "6g", 0.0828, 0.2401, 0.2489], ["O", "6g", 0.1218, 0.4935, 0.789]], "relaxed_in": "r²SCAN+rVV10", "starting_structure": "a measured one from the Crystallography Open Database"}, "ground_state": {"method": "r²SCAN+rVV10", "program": "dft", "energy_above_hull_meV_per_atom": 128, "band_gap_eV": 3.03, "magnetic_order": "ferromagnetic", "kind_of_order_is_decided_in_this_method": false}, "notes_on_the_results": {"notes": ["Both edges belong to the majority spin.", "The remaining notes are on the crystal's structure and ground state.", "Its volume ends 11% smaller and its cell's c ends 10% shorter than in the measured structure from which it began. The calculation leaves out thermal and zero-point expansion.", "The magnetic order is undecided, since the lowest states are too close to rank with confidence."]}, "run_times": {"this_property": ["HSE06 single point with band energies (29 atoms, 24 k-points, bands at 1 k-point, spin-polarised): 26 s on 16 vCPUs (AMD EPYC)."]}}